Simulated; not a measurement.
{"formula": "BaYb2CuO5", "space_group": "Pnma", "property": "the elastic constants, and the bulk, shear and Young's moduli", "method": {"name": "small strains, starting from the crystal as relaxed in PBE+D3", "program": "our DFT code", "run_in": "PBE+D3", "as_run": ["Our DFT code strained the relaxed crystal, in PBE+D3."], "in_general": "The cell is strained slightly along each independent direction, its atoms are relaxed, and the elastic constants are read from the stresses, in the ground state's own method and magnetic order. The moduli are Hill's means for a dense polycrystal at 0 K. They say how a perfect crystal gives at first, and nothing of when it yields or breaks. Our DFT code, VASP or ABINIT gives the forces and stresses, and our own scripts fit the constants to them. Outside our DFT code they also relax the atoms, and they correct VASP's stress for its cutoff.", "caveats": ["The ground state's runs didn't search the filling of the open d or f shell, so a state of lower energy, perhaps with a gap, may have been missed."]}, "notes": ["Our DFT code strained the relaxed crystal, in PBE+D3."], "caution": "Some of these results are doubtful; see the notes after them.", "values": {"bulk_modulus_in_GPa": null, "shear_modulus_in_GPa": null, "Young's_modulus_in_GPa": null}, "structure": {"cell": {"a": 12.033, "b": 5.596, "c": 7.133}, "sites": [["Ba", "4c", 0.0964, 0.25, 0.067], ["Yb", "4c", 0.2127, 0.25, 0.6123], ["Yb", "4c", 0.4266, 0.25, 0.892], ["Cu", "4c", 0.3388, 0.25, 0.2786], ["O", "4c", 0.4007, 0.25, 0.5805], ["O", "8d", 0.0675, 0.5087, 0.6655], ["O", "8d", 0.2291, 0.0057, 0.353]], "relaxed_in": "PBE+D3", "starting_structure": "a measured one from the Crystallography Open Database"}, "notes_on_the_results": {"notes": ["Stiffness: no reliable result. A strained cell lies 0.6 meV per atom lower than it would if its stress were linear in the strain, so the stresses give no reliable elastic constants. That can happen where a strain lets an open shell's orbitals or spins settle into another state, or where the crystal is near an instability.", "A linear fit to the stresses all the same gives, in GPa, C₁₁ = 211, C₁₂ = 72.4, C₁₃ = 80.6, C₂₂ = 265, C₂₃ = 63.7, C₃₃ = 163, C₄₄ = 55.0, C₅₅ = 70.3, C₆₆ = 44.0 (atoms relaxed under strains of about 2%, x along a and y in the plane of a and b). Hill's mean of those gives a bulk modulus of 117 GPa and a shear modulus of 60.0 GPa. These numbers may be far off, and don't count as results."]}, "run_times": {"this_calculation": ["Our DFT code, PBE+D3 relaxation in a fixed cell for the elastic constants, with its SCF unconverged, 8 runs (36 atoms, 252 k-points, spin-polarised): 14 to 41 min each on 16 vCPUs, summing to 2.9 h.", "Our DFT code, PBE+D3 relaxation in a fixed cell for the elastic constants, 7 runs (36 atoms, 252 k-points, spin-polarised): from 7.8 min (4 steps) to 67 min (7 steps) on 16 vCPUs, summing to 5.5 h.", "Our DFT code, PBE+D3 single point for the elastic constants (36 atoms, 252 k-points, spin-polarised): 8.7 min on 16 vCPUs (Intel Xeon).", "Together these used 137 vCPU-hours."]}}